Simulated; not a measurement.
{"formula": "BaIr2GaAs", "space_group": "I4mm", "property": "phonon-limited electrical resistivity", "method": {"name": "Harmonic phonons and their coupling to the electrons by linear response in PBEsol, with spin–orbit coupling, and then the Boltzmann equation, whose result our own script scales to the converged plasma energy", "program": "dft", "known_error": "In our tests on 16 heavy metals it gave 0.6 to 1.3 times the measured resistivities, and typically 0.85 times."}, "notes": ["The mesh of phonons stands for a supercell 12 Å wide. The electrons' smearing of 0.4 eV, with which the phonons were calculated, can hide a weak charge-density wave. For the sums over the Fermi surface, the phonons and their coupling were interpolated onto a much denser mesh.", "The resistivity that is given without an axis is the inverse of the conductivity's mean over directions, the mean free path is a mean too, and the plasma energy a root mean square.", "In our tests on 19 superconductors, which were without spin–orbit coupling, λ in PBEsol missed the value inferred from experiment by a factor of 1.4 on average.", "It's in PBEsol since we don't run r²SCAN's linear response with spin–orbit coupling."], "caution": "Some of these results are doubtful; see the notes after them.", "structure": {"cell": {"a": 4.199, "c": 12.071}, "sites": [["Ba", "2a", 0, 0, 0], ["Ir", "4b", 0, 0.5, 0.241], ["Ga", "2a", 0, 0, 0.3492], ["As", "2a", 0, 0, 0.6393]], "relaxed_in": "r²SCAN", "starting_structure": "a calculated one from the Open Quantum Materials Database"}, "values": {"resistivity_300K_microohm_cm": 28, "resistivity_by_axis_300K_microohm_cm": {"a": 39, "c": 18}, "resistivity_rise_300K_percent_per_K": 0.35, "resistivity_77K_microohm_cm": 5.5, "resistivity_of_8nm_wire_along_best_of_three_axes_300K_microohm_cm": 35, "current_weighted_mean_free_path_300K_nm": 11, "drude_lifetime_300K_fs": 19, "electronic_thermal_conductivity_by_wiedemann_franz_300K_W_per_m_K": 26, "plasma_energy_eV": 3.0, "plasma_energy_by_axis_eV": {"a": 2.6, "c": 3.7}, "root_mean_square_fermi_speed_1e6_m_per_s": 0.54, "states_of_both_spins_at_fermi_level_per_eV_per_atom": 0.24, "electron_phonon_coupling_lambda": 0.22, "transport_electron_phonon_coupling": 0.22, "phonon_energy_below_which_half_of_the_transport_coupling_lies_meV": 11, "phonon_energy_below_which_half_of_the_resistivity_at_77K_lies_meV": 9.2}, "ground_state": {"method": "r²SCAN", "program": "dft", "energy_above_hull_meV_per_atom": 14, "magnetic_order": "none"}, "notes_on_the_results": {"notes": ["The values aren't for the structure given, but for the one to which it relaxes again in PBEsol without spin–orbit coupling, where its volume is 4.2% smaller and its cell's proportions change by 3%.", "In μΩ cm, the resistivity is 1207 times the transport coupling, λ_tr, over the square of the plasma energy in eV, times 0.97 for how fully 300 K excites the phonons, and times 0.99 for the rest: the current favours the states that scatter least, and the bands change within kT of the Fermi level. The rise with temperature and the value at 77 K are by Ziman's formula, which at 77 K lay 10 to 80% above the full Boltzmann equation in our tests.", "The wire is a square one along c, the best of three directions at right angles, whose walls scatter every electron diffusely. Wires in other directions may differ: in our two tests on cubic metals, they gave up to 7% more in NiAl, and about twice as much in ReO₃.", "The mean free path isn't scaled to the converged plasma energy, and its convergence with the mesh for the Fermi surface wasn't checked. With an eighth of the points on the mesh for the Fermi surface, the resistivity comes out within 1%, and the wire's differs by under 1%. The full mesh's density of states is within 3% of the converged one. The phonons' own mesh wasn't refined. At q = (0.5, 0, 0.5) in the reciprocal axes of the cell that is given, where a distortion would double the primitive cell, the phonons are merely interpolated, so an instability there could be missed."]}, "run_times": {"this_property": ["PBEsol single point, 2 runs (5 atoms): 6 s (100 k-points) and 14 s (864 k-points) on 4 vCPUs (Intel Xeon).", "PBEsol relaxation (5 atoms, 400 k-points, 6 steps): 16 s on 4 vCPUs (Intel Xeon).", "PBEsol+SOC DFPT electron–phonon coupling with its ground state, Boltzmann resistivity and Eliashberg equations (5 atoms, 432 k-points, 16-point q-mesh, 8,192-point fine k- and q-mesh): 2.8 h on 60 vCPUs (Intel Xeon).", "Together these used 169 vCPU-hours."]}}